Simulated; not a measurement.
{"formula": "Eu2Mo2O7", "space_group": "R-3m", "property": "Bader charges", "method": {"name": "r²SCAN+U (U = 2.7 eV on Mo), with Bader's analysis of the density", "program": "our DFT code", "known_error": "In our tests on over 100 crystals, our DFT code's and VASP's mean charges of an element differed by 0.01 e in the median, and by about 0.3 e at most, in perchlorates, where our DFT code's match a calculation with all the electrons."}, "notes": ["Sites are numbered by element in the order of the structure's list, and are given only where an element's atoms differ by 0.05 e or more.", "A Bader charge is not an oxidation state: in a salt it's usually smaller, and in an alloy it also counts how the atoms share the space.", "Our own script averages the atoms' charges, and gives any maximum of the density on a bond between two like atoms of a non-metal or metalloid to those atoms.", "Electrons between the atoms, as in an electride, count as an atom's unless the density has a maximum there.", "The remaining notes are on the crystal's structure and ground state.", "r²SCAN can make the volume of a compound of divalent Eu 5% too small. It also binds trivalent Eu too weakly, by about 0.6 eV for each Eu atom beyond its usual error, in our test against measurement.", "r²SCAN+U can choose the wrong magnetic order, or give one to a crystal that really has none.", "With a U, an order of the d orbitals can distort a crystal far more than it really does."], "caution": "The crystal's structure or ground state is in some doubt; see the notes after the results.", "structure": {"cell": {"a": 7.323, "c": 18.345}, "sites": [["Eu", "3a", 0, 0, 0], ["Eu", "9d", 0.5, 0, 0.5], ["Mo", "3b", 0, 0, 0.5], ["Mo", "9e", 0.5, 0, 0], ["O", "6c", 0, 0, 0.1237], ["O", "18h", 0.1338, 0.8662, 0.4442], ["O", "18h", 0.1353, 0.8647, 0.6962]], "relaxed_in": "r²SCAN+U (U = 2.7 eV on Mo)", "starting_structure": "a calculated one from the Materials Project"}, "values": {"mean_charges_e": {"Eu": 2.0, "Mo": 2.47, "O": -1.28}, "charges_of_unlike_sites_e": {"Mo1": 2.66, "Mo2": 2.4, "O1": -1.35, "O2": -1.26, "O3": -1.27}, "mean_basin_volumes_Å3": {"Eu": 15.3, "Mo": 10.5, "O": 12.9}}, "ground_state": {"method": "r²SCAN+U", "program": "our DFT code", "energy_above_hull_meV_per_atom": 0, "magnetic_order": "ferromagnetic"}, "notes_on_the_results": {"notes": ["The remaining notes are on the crystal's structure and ground state.", "The crystal's relaxation began in space group Fd-3m with 22 atoms in the primitive cell, and didn't keep that symmetry.", "One compound that might be among its lowest competing phases, Eu₄Mo₄O₁₁ (from the Materials Project, space group Pbam, with 76 atoms in its primitive cell), went uncalculated, so the energy above the hull may be too low.", "Its Eu has a moment of about 6 μB, which marks it as trivalent, or nearly so. The real trivalent ion has no moment in its ground state, since its orbital moment, which is left out here, cancels its spin. r²SCAN+U also puts its one empty majority-spin 4f level at or just above the Fermi level, which closes any real gap or makes it far too narrow.", "The Mo ions lie on a symmetry axis and, by a rough count from the net moment, may have their d level partly filled. Uniform strains that split it led to no clearly lower state, but no run started from a Jahn–Teller distortion that alternates from ion to ion. So r²SCAN+U could have missed a gap that needs such a distortion, or an order of the orbitals or charges.", "The ground state's Fermi level lies about 0.1 eV below a gap of about 0.6 eV, with 3 holes between them for every 22 atoms. r²SCAN puts europium's filled 4f states too high, which often closes a gap, and then makes its magnetic order unreliable. In that functional the crystal's electrons nearly fill whole bands, so the real one may well be a semiconductor."]}, "run_times": {"this_property": ["Our DFT code, r²SCAN+U single point with Bader charges (22 atoms, 7×7×7 k-mesh, spin-polarised): 1.9 min on 16 vCPUs (AMD EPYC)."]}}